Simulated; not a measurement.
{"formula": "HfRu", "space_group": "Pm-3m", "property": "relaxed structure and ground state", "method": {"name": "SCAN", "program": "VASP 6.6.1", "in_general": "The crystal is relaxed with density functional theory in VASP, a plane-wave PAW code, using SCAN, a meta-GGA functional, with spin. DFT starts from a learned potential's guess (PET-MAD or PET-OMat) where that lies near the starting structure, and from the starting structure too where the guess goes far. A few collinear magnetic orders are tried wherever a moment survives, and the relaxation keeps the starting symmetry unless such an order lowers it. All this is at 0 K, for perfectly ordered crystals, without zero-point energy, spin–orbit coupling, a Hubbard U or long-range dispersion forces. VASP gives the energies, forces and stresses, and our own optimiser moves the atoms and the cell, with the stress corrected for the finite cutoff."}, "structure": {"cell": {"a": 3.209}, "sites": [["Hf", "1a", 0, 0, 0], ["Ru", "1b", 0.5, 0.5, 0.5]], "relaxed_in": "SCAN", "starting_structure": "a measured one from the Crystallography Open Database", "before_relaxation": {"space_group": "Pm-3m", "cell": {"a": 3.233}, "sites": [["Hf", "1a", 0, 0, 0], ["Ru", "1b", 0.5, 0.5, 0.5]]}}, "values": {"volume_Å3_per_atom": 16.52, "density_g_per_cm3": 14.05, "formation_energy_eV_per_atom": -0.928, "band_gap_eV": 0.0, "magnetic_order": "none"}, "measured": ["Measured at an unlisted temperature: a = 3.233 Å (Moscow university chemistry bulletin 27, 96, 1972; COD 1538250). The relaxed volume is 2.2% smaller."], "notes_on_the_results": {"notes": ["Relaxed HfRu: space group Pm-3m, 2 atoms in the primitive cell, 16.52 Å³ per atom, 14.05 g/cm³", "Neighbours: Hf has 8 Ru at 2.78 Å and 6 Hf at 3.21 Å. Ru has 8 Hf at 2.78 Å and 6 Ru at 3.21 Å.", "Formation energy: −0.928 eV per atom, from hcp Hf (space group P6_3/mmc) and hcp Ru (space group P6_3/mmc).", "Magnetism: no moments. No lower state came from starting with parallel spins. The first, coarse run had moments, which died in the relaxation.", "Band gap (SCAN): none, so it is a metal. Its electrons could fill whole bands, but these overlap the next by at least 1.78 eV. The density of states at the Fermi level, averaged over about 0.1 eV, is 0.17 per eV per atom."]}, "run_times": {"this_calculation": ["VASP, SCAN single point, 3 runs (2 atoms, light settings): from 27 s (1,372 k-points) to 75 s (1,372 k-points, spin-polarised) on 4 vCPUs (AMD EPYC), summing to 2.5 min.", "The learned potential PET-OMat, finite-difference Hessian to precondition DFT's relaxation, 3 runs (2 atoms): 9 to 10 s each on 4 vCPUs (AMD EPYC), summing to 28 s.", "VASP, SCAN relaxation, 3 runs (2 atoms): from 2.1 min (3,456 k-points, 3 steps) to 3.2 min (1,372 k-points, spin-polarised, 3 steps) on 4 vCPUs (AMD EPYC), summing to 8.1 min.", "VASP, SCAN single point with band energies (2 atoms, 1,372 k-points, bands at 140 k-points): 75 s on 4 vCPUs (AMD EPYC).", "Together these used 49 vCPU-minutes."]}}